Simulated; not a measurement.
{"series": "A molecule breaks one of a surface atom's bonds (the proton's relay: none; the surface: α-cristobalite SiO₂(101) with 4.9 single silanols per nm²; the site: 1; the bond: to *O (a back bond); the atom's end groups: F; the atom's bonds to the solid: 3; the strain, in %: 2)", "what_changes": "the etchant", "about": "These values are gathered from the members' own records, and the series may have further members that aren't given here. A pair of members is compared in the methods that have both. The methods disagree on it if two put it in opposite orders, each by more than any stated margin, and it's otherwise too close to tell if one is within that margin. Signs are counted likewise. A percentage is null where the mean size is within the margin. Agreement between methods doesn't show that they're right.", "quantities": [{"quantity": "the barrier from the lowest earlier minimum on the surface to the saddle, in eV", "methods_and_checks": ["Plane-wave PAW DFT on slabs in VASP 6.6.1, with no zero-point terms. A learned potential proposed the structures, r²SCAN+rVV10 converged them, and any other method is a single point on those. Where 17 saddles from the same search were set against experiments, mostly for small molecules on silicon and metals, r²SCAN+rVV10's energy from the gas was off by 0.38 eV on average (70% of their mean size), and too low in 16. Against seven measured activation energies of eliminations from silanes, halodisilanes and germanes in the gas, r²SCAN+rVV10 with zero-point terms was off by 0.18 eV on average (8%), and missed our mark on the changes between like reactions (0.28 eV off, or about 100% of their mean size). On those molecules ωB97M-V (7%) and CCSD(T) (5%) met our marks. The highest step of one atom's removal didn't predict the measured activation energies of eight whole etches of Si and SiO₂, and missed our mark. Three of those, all by halogens or their atoms, had a stage for which no path to a stable product was found, and the other five were off by 0.8 eV on average (about 80%). These checks, and any counts of repeated searches, are from calculations in our DFT code, another code. The quickest 26 of 28 steps that were searched afresh in both codes had the same sort of outcome, though in one a search found only a part of the path. Their r²SCAN+rVV10 barriers and other energies differed by a mean 0.018 eV (under 2%), and by at most 0.05 eV but for two reaction energies (0.13 and 0.28 eV), whose searches probably found different products. The other 2 weren't compared. RPBE has no dispersion term, so can put a state that dispersion binds, as it does a large adsorbed molecule, far too high. The methods' agreement is therefore also counted without it. A value “on a cluster” is a hybrid's on the slab, corrected to the named method on a cluster that is cut from it, and so isn't independent of that hybrid's."], "members": [{"member": "HF", "note": "Its own record lists a doubt.", "r²SCAN+rVV10": 1.53, "CCSD(T) on a cluster": 1.77, "HSE06-D3(BJ)": 1.63, "rev-vdW-DF2": 1.46, "RPBE": 1.54, "ωB97M-V on a cluster": 1.64}, {"member": "H₂O", "note": "Its own record lists a doubt.", "r²SCAN+rVV10": 1.62, "CCSD(T) on a cluster": 1.89, "HSE06-D3(BJ)": 1.72, "rev-vdW-DF2": 1.58, "RPBE": 1.82, "ωB97M-V on a cluster": 1.76}], "agreement": {"margin": 0.03, "all methods but CCSD(T) on a cluster and RPBE and ωB97M-V on a cluster": {"on_each_member's_sign": {"agree": 2, "disagree": 0}, "on_each_pair's_order": {"agree": 1, "disagree": 0}}, "all methods": {"on_each_member's_sign": {"agree": 2, "disagree": 0}, "on_each_pair's_order": {"agree": 1, "disagree": 0}}, "HSE06-D3(BJ) against r²SCAN+rVV10": {"on_each_member's_sign": {"agree": 2, "disagree": 0}, "on_each_pair's_order": {"agree": 1, "disagree": 0}, "mean_difference": 0.1, "mean_absolute_difference_as_percent_of_the_mean_size": 6.3, "mean_absolute_difference_in_changes_between_members_as_percent_of_their_mean_size": 0.0}, "rev-vdW-DF2 against r²SCAN+rVV10": {"on_each_member's_sign": {"agree": 2, "disagree": 0}, "on_each_pair's_order": {"agree": 1, "disagree": 0}, "mean_difference": -0.055, "mean_absolute_difference_as_percent_of_the_mean_size": 3.5, "mean_absolute_difference_in_changes_between_members_as_percent_of_their_mean_size": 33.3}, "CCSD(T) on a cluster against r²SCAN+rVV10": {"on_each_member's_sign": {"agree": 2, "disagree": 0}, "on_each_pair's_order": {"agree": 1, "disagree": 0}, "mean_difference": 0.255, "mean_absolute_difference_as_percent_of_the_mean_size": 16.2, "mean_absolute_difference_in_changes_between_members_as_percent_of_their_mean_size": 33.3}, "RPBE against r²SCAN+rVV10": {"on_each_member's_sign": {"agree": 2, "disagree": 0}, "on_each_pair's_order": {"agree": 1, "disagree": 0}, "mean_difference": 0.105, "mean_absolute_difference_as_percent_of_the_mean_size": 6.7, "mean_absolute_difference_in_changes_between_members_as_percent_of_their_mean_size": 211.1}, "ωB97M-V on a cluster against r²SCAN+rVV10": {"on_each_member's_sign": {"agree": 2, "disagree": 0}, "on_each_pair's_order": {"agree": 1, "disagree": 0}, "mean_difference": 0.125, "mean_absolute_difference_as_percent_of_the_mean_size": 7.9, "mean_absolute_difference_in_changes_between_members_as_percent_of_their_mean_size": 33.3}}}, {"quantity": "the largest rise on the whole way from the reactants to the products, any desorption included, in eV", "methods_and_checks": ["Plane-wave PAW DFT on slabs in VASP 6.6.1, with no zero-point terms. A learned potential proposed the structures, r²SCAN+rVV10 converged them, and any other method is a single point on those. Where 17 saddles from the same search were set against experiments, mostly for small molecules on silicon and metals, r²SCAN+rVV10's energy from the gas was off by 0.38 eV on average (70% of their mean size), and too low in 16. Against seven measured activation energies of eliminations from silanes, halodisilanes and germanes in the gas, r²SCAN+rVV10 with zero-point terms was off by 0.18 eV on average (8%), and missed our mark on the changes between like reactions (0.28 eV off, or about 100% of their mean size). On those molecules ωB97M-V (7%) and CCSD(T) (5%) met our marks. The highest step of one atom's removal didn't predict the measured activation energies of eight whole etches of Si and SiO₂, and missed our mark. Three of those, all by halogens or their atoms, had a stage for which no path to a stable product was found, and the other five were off by 0.8 eV on average (about 80%). These checks, and any counts of repeated searches, are from calculations in our DFT code, another code. The quickest 26 of 28 steps that were searched afresh in both codes had the same sort of outcome, though in one a search found only a part of the path. Their r²SCAN+rVV10 barriers and other energies differed by a mean 0.018 eV (under 2%), and by at most 0.05 eV but for two reaction energies (0.13 and 0.28 eV), whose searches probably found different products. The other 2 weren't compared. RPBE has no dispersion term, so can put a state that dispersion binds, as it does a large adsorbed molecule, far too high. The methods' agreement is therefore also counted without it. A value “on a cluster” is a hybrid's on the slab, corrected to the named method on a cluster that is cut from it, and so isn't independent of that hybrid's."], "members": [{"member": "HF", "note": "Its own record lists a doubt.", "r²SCAN+rVV10": 1.53, "CCSD(T) on a cluster": 1.77, "HSE06-D3(BJ)": 1.63, "rev-vdW-DF2": 1.46, "RPBE": 1.54, "ωB97M-V on a cluster": 1.64}, {"member": "H₂O", "note": "Its own record lists a doubt.", "r²SCAN+rVV10": 1.62, "CCSD(T) on a cluster": 1.89, "HSE06-D3(BJ)": 1.72, "rev-vdW-DF2": 1.58, "RPBE": 1.82, "ωB97M-V on a cluster": 1.76}], "agreement": {"margin": 0.03, "all methods but CCSD(T) on a cluster and RPBE and ωB97M-V on a cluster": {"on_each_member's_sign": {"agree": 2, "disagree": 0}, "on_each_pair's_order": {"agree": 1, "disagree": 0}}, "all methods": {"on_each_member's_sign": {"agree": 2, "disagree": 0}, "on_each_pair's_order": {"agree": 1, "disagree": 0}}, "HSE06-D3(BJ) against r²SCAN+rVV10": {"on_each_member's_sign": {"agree": 2, "disagree": 0}, "on_each_pair's_order": {"agree": 1, "disagree": 0}, "mean_difference": 0.1, "mean_absolute_difference_as_percent_of_the_mean_size": 6.3, "mean_absolute_difference_in_changes_between_members_as_percent_of_their_mean_size": 0.0}, "rev-vdW-DF2 against r²SCAN+rVV10": {"on_each_member's_sign": {"agree": 2, "disagree": 0}, "on_each_pair's_order": {"agree": 1, "disagree": 0}, "mean_difference": -0.055, "mean_absolute_difference_as_percent_of_the_mean_size": 3.5, "mean_absolute_difference_in_changes_between_members_as_percent_of_their_mean_size": 33.3}, "CCSD(T) on a cluster against r²SCAN+rVV10": {"on_each_member's_sign": {"agree": 2, "disagree": 0}, "on_each_pair's_order": {"agree": 1, "disagree": 0}, "mean_difference": 0.255, "mean_absolute_difference_as_percent_of_the_mean_size": 16.2, "mean_absolute_difference_in_changes_between_members_as_percent_of_their_mean_size": 33.3}, "RPBE against r²SCAN+rVV10": {"on_each_member's_sign": {"agree": 2, "disagree": 0}, "on_each_pair's_order": {"agree": 1, "disagree": 0}, "mean_difference": 0.105, "mean_absolute_difference_as_percent_of_the_mean_size": 6.7, "mean_absolute_difference_in_changes_between_members_as_percent_of_their_mean_size": 211.1}, "ωB97M-V on a cluster against r²SCAN+rVV10": {"on_each_member's_sign": {"agree": 2, "disagree": 0}, "on_each_pair's_order": {"agree": 1, "disagree": 0}, "mean_difference": 0.125, "mean_absolute_difference_as_percent_of_the_mean_size": 7.9, "mean_absolute_difference_in_changes_between_members_as_percent_of_their_mean_size": 33.3}}}, {"quantity": "the saddle's energy from the gas, in eV", "methods_and_checks": ["Plane-wave PAW DFT on slabs in VASP 6.6.1, with no zero-point terms. A learned potential proposed the structures, r²SCAN+rVV10 converged them, and any other method is a single point on those. Where 17 saddles from the same search were set against experiments, mostly for small molecules on silicon and metals, r²SCAN+rVV10's energy from the gas was off by 0.38 eV on average (70% of their mean size), and too low in 16. Against seven measured activation energies of eliminations from silanes, halodisilanes and germanes in the gas, r²SCAN+rVV10 with zero-point terms was off by 0.18 eV on average (8%), and missed our mark on the changes between like reactions (0.28 eV off, or about 100% of their mean size). On those molecules ωB97M-V (7%) and CCSD(T) (5%) met our marks. The highest step of one atom's removal didn't predict the measured activation energies of eight whole etches of Si and SiO₂, and missed our mark. Three of those, all by halogens or their atoms, had a stage for which no path to a stable product was found, and the other five were off by 0.8 eV on average (about 80%). These checks, and any counts of repeated searches, are from calculations in our DFT code, another code. The quickest 26 of 28 steps that were searched afresh in both codes had the same sort of outcome, though in one a search found only a part of the path. Their r²SCAN+rVV10 barriers and other energies differed by a mean 0.018 eV (under 2%), and by at most 0.05 eV but for two reaction energies (0.13 and 0.28 eV), whose searches probably found different products. The other 2 weren't compared. RPBE has no dispersion term, so can put a state that dispersion binds, as it does a large adsorbed molecule, far too high. The methods' agreement is therefore also counted without it. A value “on a cluster” is a hybrid's on the slab, corrected to the named method on a cluster that is cut from it, and so isn't independent of that hybrid's."], "members": [{"member": "HF", "note": "Its own record lists a doubt.", "r²SCAN+rVV10": 0.78, "CCSD(T) on a cluster": 1.06, "HSE06-D3(BJ)": 0.92, "rev-vdW-DF2": 0.78, "RPBE": 1.14, "ωB97M-V on a cluster": 0.93}, {"member": "H₂O", "note": "Its own record lists a doubt.", "r²SCAN+rVV10": 0.9, "CCSD(T) on a cluster": 1.22, "HSE06-D3(BJ)": 1.04, "rev-vdW-DF2": 0.92, "RPBE": 1.48, "ωB97M-V on a cluster": 1.09}], "agreement": {"margin": 0.03, "all methods but CCSD(T) on a cluster and RPBE and ωB97M-V on a cluster": {"on_each_member's_sign": {"agree": 2, "disagree": 0}, "on_each_pair's_order": {"agree": 1, "disagree": 0}}, "all methods": {"on_each_member's_sign": {"agree": 2, "disagree": 0}, "on_each_pair's_order": {"agree": 1, "disagree": 0}}, "HSE06-D3(BJ) against r²SCAN+rVV10": {"on_each_member's_sign": {"agree": 2, "disagree": 0}, "on_each_pair's_order": {"agree": 1, "disagree": 0}, "mean_difference": 0.14, "mean_absolute_difference_as_percent_of_the_mean_size": 16.7, "mean_absolute_difference_in_changes_between_members_as_percent_of_their_mean_size": 0.0}, "rev-vdW-DF2 against r²SCAN+rVV10": {"on_each_member's_sign": {"agree": 2, "disagree": 0}, "on_each_pair's_order": {"agree": 1, "disagree": 0}, "mean_difference": 0.01, "mean_absolute_difference_as_percent_of_the_mean_size": 1.2, "mean_absolute_difference_in_changes_between_members_as_percent_of_their_mean_size": 16.7}, "CCSD(T) on a cluster against r²SCAN+rVV10": {"on_each_member's_sign": {"agree": 2, "disagree": 0}, "on_each_pair's_order": {"agree": 1, "disagree": 0}, "mean_difference": 0.3, "mean_absolute_difference_as_percent_of_the_mean_size": 35.7, "mean_absolute_difference_in_changes_between_members_as_percent_of_their_mean_size": 33.3}, "RPBE against r²SCAN+rVV10": {"on_each_member's_sign": {"agree": 2, "disagree": 0}, "on_each_pair's_order": {"agree": 1, "disagree": 0}, "mean_difference": 0.47, "mean_absolute_difference_as_percent_of_the_mean_size": 56.0, "mean_absolute_difference_in_changes_between_members_as_percent_of_their_mean_size": 183.3}, "ωB97M-V on a cluster against r²SCAN+rVV10": {"on_each_member's_sign": {"agree": 2, "disagree": 0}, "on_each_pair's_order": {"agree": 1, "disagree": 0}, "mean_difference": 0.17, "mean_absolute_difference_as_percent_of_the_mean_size": 20.2, "mean_absolute_difference_in_changes_between_members_as_percent_of_their_mean_size": 33.3}}}, {"quantity": "the adsorption energy, in eV", "methods_and_checks": ["Plane-wave PAW DFT on slabs in VASP 6.6.1, with no zero-point terms. A learned potential proposed the structures, r²SCAN+rVV10 converged them, and any other method is a single point on those. Where 17 saddles from the same search were set against experiments, mostly for small molecules on silicon and metals, r²SCAN+rVV10's energy from the gas was off by 0.38 eV on average (70% of their mean size), and too low in 16. Against seven measured activation energies of eliminations from silanes, halodisilanes and germanes in the gas, r²SCAN+rVV10 with zero-point terms was off by 0.18 eV on average (8%), and missed our mark on the changes between like reactions (0.28 eV off, or about 100% of their mean size). On those molecules ωB97M-V (7%) and CCSD(T) (5%) met our marks. The highest step of one atom's removal didn't predict the measured activation energies of eight whole etches of Si and SiO₂, and missed our mark. Three of those, all by halogens or their atoms, had a stage for which no path to a stable product was found, and the other five were off by 0.8 eV on average (about 80%). These checks, and any counts of repeated searches, are from calculations in our DFT code, another code. The quickest 26 of 28 steps that were searched afresh in both codes had the same sort of outcome, though in one a search found only a part of the path. Their r²SCAN+rVV10 barriers and other energies differed by a mean 0.018 eV (under 2%), and by at most 0.05 eV but for two reaction energies (0.13 and 0.28 eV), whose searches probably found different products. The other 2 weren't compared. RPBE has no dispersion term, so can put a state that dispersion binds, as it does a large adsorbed molecule, far too high. The methods' agreement is therefore also counted without it. A value “on a cluster” is a hybrid's on the slab, corrected to the named method on a cluster that is cut from it, and so isn't independent of that hybrid's."], "members": [{"member": "HF", "note": "Its own record lists a doubt.", "r²SCAN+rVV10": -0.75, "CCSD(T) on a cluster": -0.7, "HSE06-D3(BJ)": -0.71, "rev-vdW-DF2": -0.68, "RPBE": -0.4, "ωB97M-V on a cluster": -0.71}, {"member": "H₂O", "note": "Its own record lists a doubt.", "r²SCAN+rVV10": -0.71, "CCSD(T) on a cluster": -0.67, "HSE06-D3(BJ)": -0.68, "rev-vdW-DF2": -0.66, "RPBE": -0.34, "ωB97M-V on a cluster": -0.67}], "agreement": {"margin": 0.03, "all methods but CCSD(T) on a cluster and RPBE and ωB97M-V on a cluster": {"on_each_member's_sign": {"agree": 2, "disagree": 0}, "on_each_pair's_order": {"agree": 0, "disagree": 0, "too_close_to_tell": 1}}, "all methods": {"on_each_member's_sign": {"agree": 2, "disagree": 0}, "on_each_pair's_order": {"agree": 0, "disagree": 0, "too_close_to_tell": 1}}, "HSE06-D3(BJ) against r²SCAN+rVV10": {"on_each_member's_sign": {"agree": 2, "disagree": 0}, "on_each_pair's_order": {"agree": 0, "disagree": 0, "too_close_to_tell": 1}, "mean_difference": 0.035, "mean_absolute_difference_as_percent_of_the_mean_size": 4.8, "mean_absolute_difference_in_changes_between_members_as_percent_of_their_mean_size": 25.0}, "rev-vdW-DF2 against r²SCAN+rVV10": {"on_each_member's_sign": {"agree": 2, "disagree": 0}, "on_each_pair's_order": {"agree": 0, "disagree": 0, "too_close_to_tell": 1}, "mean_difference": 0.06, "mean_absolute_difference_as_percent_of_the_mean_size": 8.2, "mean_absolute_difference_in_changes_between_members_as_percent_of_their_mean_size": 50.0}, "CCSD(T) on a cluster against r²SCAN+rVV10": {"on_each_member's_sign": {"agree": 2, "disagree": 0}, "on_each_pair's_order": {"agree": 0, "disagree": 0, "too_close_to_tell": 1}, "mean_difference": 0.045, "mean_absolute_difference_as_percent_of_the_mean_size": 6.2, "mean_absolute_difference_in_changes_between_members_as_percent_of_their_mean_size": 25.0}, "RPBE against r²SCAN+rVV10": {"on_each_member's_sign": {"agree": 2, "disagree": 0}, "on_each_pair's_order": {"agree": 1, "disagree": 0}, "mean_difference": 0.36, "mean_absolute_difference_as_percent_of_the_mean_size": 49.3, "mean_absolute_difference_in_changes_between_members_as_percent_of_their_mean_size": 50.0}, "ωB97M-V on a cluster against r²SCAN+rVV10": {"on_each_member's_sign": {"agree": 2, "disagree": 0}, "on_each_pair's_order": {"agree": 1, "disagree": 0}, "mean_difference": 0.04, "mean_absolute_difference_as_percent_of_the_mean_size": 5.5, "mean_absolute_difference_in_changes_between_members_as_percent_of_their_mean_size": 0.0}}}, {"quantity": "the reaction energy, in eV", "methods_and_checks": ["Plane-wave PAW DFT on slabs in VASP 6.6.1, with no zero-point terms. A learned potential proposed the structures, r²SCAN+rVV10 converged them, and any other method is a single point on those. Where 17 saddles from the same search were set against experiments, mostly for small molecules on silicon and metals, r²SCAN+rVV10's energy from the gas was off by 0.38 eV on average (70% of their mean size), and too low in 16. Against seven measured activation energies of eliminations from silanes, halodisilanes and germanes in the gas, r²SCAN+rVV10 with zero-point terms was off by 0.18 eV on average (8%), and missed our mark on the changes between like reactions (0.28 eV off, or about 100% of their mean size). On those molecules ωB97M-V (7%) and CCSD(T) (5%) met our marks. The highest step of one atom's removal didn't predict the measured activation energies of eight whole etches of Si and SiO₂, and missed our mark. Three of those, all by halogens or their atoms, had a stage for which no path to a stable product was found, and the other five were off by 0.8 eV on average (about 80%). These checks, and any counts of repeated searches, are from calculations in our DFT code, another code. The quickest 26 of 28 steps that were searched afresh in both codes had the same sort of outcome, though in one a search found only a part of the path. Their r²SCAN+rVV10 barriers and other energies differed by a mean 0.018 eV (under 2%), and by at most 0.05 eV but for two reaction energies (0.13 and 0.28 eV), whose searches probably found different products. The other 2 weren't compared. RPBE has no dispersion term, so can put a state that dispersion binds, as it does a large adsorbed molecule, far too high. The methods' agreement is therefore also counted without it. A value “on a cluster” is a hybrid's on the slab, corrected to the named method on a cluster that is cut from it, and so isn't independent of that hybrid's."], "members": [{"member": "HF", "note": "Its own record lists a doubt. It's to the lowest product found, which is at another bond or site than the path. The path's own is -0.20 eV in r²SCAN+rVV10.", "r²SCAN+rVV10": -0.45, "HSE06-D3(BJ)": -0.29, "rev-vdW-DF2": -0.34, "RPBE": -0.05}, {"member": "H₂O", "note": "Its own record lists a doubt. It's to the lowest product found, which is at another bond or site than the path. The path's own is +0.21 eV in r²SCAN+rVV10.", "r²SCAN+rVV10": -0.18, "HSE06-D3(BJ)": -0.05, "rev-vdW-DF2": -0.1, "RPBE": 0.28}], "agreement": {"margin": 0.03, "all methods but RPBE": {"on_each_member's_sign": {"agree": 2, "disagree": 0}, "on_each_pair's_order": {"agree": 1, "disagree": 0}}, "all methods": {"on_each_member's_sign": {"agree": 1, "disagree": 1}, "on_each_pair's_order": {"agree": 1, "disagree": 0}}, "HSE06-D3(BJ) against r²SCAN+rVV10": {"on_each_member's_sign": {"agree": 2, "disagree": 0}, "on_each_pair's_order": {"agree": 1, "disagree": 0}, "mean_difference": 0.145, "mean_absolute_difference_as_percent_of_the_mean_size": 46.0, "mean_absolute_difference_in_changes_between_members_as_percent_of_their_mean_size": 11.1}, "rev-vdW-DF2 against r²SCAN+rVV10": {"on_each_member's_sign": {"agree": 2, "disagree": 0}, "on_each_pair's_order": {"agree": 1, "disagree": 0}, "mean_difference": 0.095, "mean_absolute_difference_as_percent_of_the_mean_size": 30.2, "mean_absolute_difference_in_changes_between_members_as_percent_of_their_mean_size": 11.1}, "RPBE against r²SCAN+rVV10": {"on_each_member's_sign": {"agree": 1, "disagree": 1}, "on_each_pair's_order": {"agree": 1, "disagree": 0}, "mean_difference": 0.43, "mean_absolute_difference_as_percent_of_the_mean_size": 136.5, "mean_absolute_difference_in_changes_between_members_as_percent_of_their_mean_size": 22.2}}}]}